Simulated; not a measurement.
{"formula": "LaSc(AsO4)2", "space_group": "P-3m1", "property": "Bader charges", "method": {"name": "r²SCAN, with Bader's analysis of the density", "program": "our DFT code", "known_error": "In our tests on over 100 crystals, our DFT code's and VASP's mean charges of an element differed by 0.01 e in the median, and by about 0.3 e at most, in perchlorates, where our DFT code's match a calculation with all the electrons."}, "notes": ["A Bader charge is not an oxidation state: in a salt it's usually smaller, and in an alloy it also counts how the atoms share the space.", "Our own script averages the atoms' charges, and gives any maximum of the density on a bond between two like atoms of a non-metal or metalloid to those atoms.", "The remaining notes are on the crystal's structure and ground state.", "The gap in r²SCAN is typically 20 to 30% too narrow, by our tests."], "values": {"mean_charges_e": {"La": 2.29, "Sc": 2.21, "As": 2.88, "O": -1.28}, "mean_basin_volumes_Å3": {"La": 19.0, "Sc": 8.4, "As": 7.4, "O": 16.2}}, "structure": {"cell": {"a": 5.409, "c": 6.937}, "sites": [["La", "1a", 0, 0, 0], ["Sc", "1b", 0, 0, 0.5], ["As", "2d", "1/3", "2/3", 0.2207], ["O", "2d", "1/3", "2/3", 0.9804], ["O", "6i", 0.1632, 0.8368, 0.298]], "relaxed_in": "r²SCAN", "starting_structure": "a calculated one from the Alexandria database"}, "ground_state": {"method": "r²SCAN", "program": "our DFT code", "energy_above_hull_meV_per_atom": 85, "magnetic_order": "none"}, "notes_on_the_results": {"notes": ["The basins leave out 2% of the cell, where the density is under 0.001 electrons per bohr³."]}, "run_times": {"this_property": ["Our DFT code, r²SCAN single point with Bader charges (12 atoms, 288 k-points): 16 s on 4 vCPUs (AMD EPYC)."]}}